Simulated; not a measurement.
{"formula": "YCuP2", "space_group": "P4/nmm", "property": "Raman spectrum", "method": {"name": "harmonic modes at Γ, from force constants by perturbation theory in r²SCAN", "program": "The DFT code, with our own scripts for the modes and their symmetries", "known_error": "In our tests on 8 metals, half of 23 measured Raman lines were met within 2.1%, but three were 13 to 15% off; none of those crystals had an imaginary mode at Γ."}, "notes": ["Only a few kinds of bond are examined in naming a mode's motion, so it may also stretch others.", "The lines' areas aren't calculated.", "A negative frequency is an imaginary one.", "The k-points can move a metal's low modes far: in our tests a denser mesh raised one by half in one metal, and made a large imaginary one real in another.", "The remaining notes are on the crystal's structure and ground state.", "A real form can lie above another if it is made at high pressure or temperature. DFT can also misrank two forms, as r²SCAN puts rutile above anatase, and hcp Co above bcc."], "caution": "Some of these results are doubtful; see the notes after them.", "values": {"lines_allowed_by_symmetry": 8, "strongest_line_cm-1": null, "strongest_line_percent_of_area": null, "strongest_line_efficiency_1e-9_per_cm_per_sr": null, "total_efficiency_1e-9_per_cm_per_sr": null, "lines": [{"frequency_cm-1": -170, "symmetry": "Eg", "kinetic_energy_and_motion": "P 97%"}, {"frequency_cm-1": 115, "symmetry": "Eg", "kinetic_energy_and_motion": "Y 81%"}, {"frequency_cm-1": 138, "symmetry": "B1g", "kinetic_energy_and_motion": "Cu 100%; stretches Cu–P"}, {"frequency_cm-1": 172, "symmetry": "Eg", "kinetic_energy_and_motion": "Cu 87%"}, {"frequency_cm-1": 173, "symmetry": "A1g", "kinetic_energy_and_motion": "Y 99%"}, {"frequency_cm-1": 299, "symmetry": "B1g", "kinetic_energy_and_motion": "P 100%"}, {"frequency_cm-1": 300, "symmetry": "A1g", "kinetic_energy_and_motion": "P 99%; stretches Cu–P"}, {"frequency_cm-1": 314, "symmetry": "Eg", "kinetic_energy_and_motion": "P 85%; stretches Cu–P"}], "optical_modes_by_where_symmetry_allows_them": {"Raman": "2A1g + 2B1g + 4Eg", "infrared": "3A2u + 3Eu"}}, "structure": {"origin_choice": 2, "cell": {"a": 3.716, "c": 9.772}, "sites": [["Y", "2c", 0.25, 0.25, 0.2688], ["Cu", "2a", 0.75, 0.25, 0], ["P", "2b", 0.75, 0.25, 0.5], ["P", "2c", 0.25, 0.25, 0.8478]], "relaxed_in": "r²SCAN", "starting_structure": "a measured one from the Crystallography Open Database"}, "ground_state": {"method": "r²SCAN", "program": "dft", "energy_above_hull_meV_per_atom": 29, "magnetic_order": "none"}, "notes_on_the_results": {"notes": ["In frozen waves, with the same functional and other k-points, the mode nearest to the one at 170i cm⁻¹ lies at 191i, so that frequency is doubtful.", "In r²SCAN the crystal has no gap, so any laser would be in resonance.", "An imaginary frequency means that in r²SCAN the crystal would distort along that vibration. Moving the atoms along the vibration at 170i cm⁻¹ would lower the space group to C2/m or P2_1/m, or further, depending on how its components are combined.", "Its harmonic spectrum, by frozen waves, has a mode of 195i cm⁻¹ at Z, so the crystal may distort at 0 K, and all of this is for the undistorted structure.", "The remaining notes are on the crystal's structure and ground state.", "The crystal's relaxation began in space group Cmme with 8 atoms in the primitive cell, and ended within 0.03 Å of the higher symmetry of space group P4/nmm.", "Another structure of this formula, one built by analogy in space group Pnma, lies 18 meV per atom below the crystal."]}, "run_times": {"this_property": ["r²SCAN DFPT Γ-point phonons with their ground state (8 atoms, 845 k-points): 7.0 min on 16 vCPUs (AMD EPYC)."]}}